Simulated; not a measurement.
{"formula": "Cs2Se5", "space_group": "C2/m", "property": "relaxed structure and formation energy", "method": {"name": "r²SCAN+rVV10", "program": "dft"}, "notes": ["A learned potential took the relaxation's first steps, and DFT finished it. No distortion of lower symmetry was looked for, except any that an order of spins or orbitals brings, so the crystal may be unstable against one.", "The hull is built from a list of measured and predicted phases of these elements, in the same method. Most of those were relaxed by a learned potential and then loosely by DFT, which in a few left the potential's cell as it was.", "A label such as Se1 counts that element's sites, in the structure's order.", "The formation energy is relative to bcc Cs and trigonal Se.", "The gap in r²SCAN+rVV10 is typically 20 to 30% too narrow, by our tests."], "values": {"formation_energy_eV_per_atom": -0.74, "energy_above_hull_meV_per_atom": 10, "cohesive_energy_eV_per_atom": 2.89, "band_gap_eV": 1.14, "gap_is_direct": false, "least_direct_gap_eV": 1.15, "density_g_per_cm3": 4.68, "volume_Å3_per_atom": 33.47, "magnetic_order": "none", "dimensions_of_bonding": 3, "is_polar": false, "nearest_neighbours_Å": {"Se–Se": 2.35, "Cs–Se": 3.65}, "neighbours": {"Cs": "9 Se at 3.65 to 3.78 Å [4 more Se at 4.51 to 4.60 Å]", "Se1": "4 Se at 2.69 Å and 2 Cs at 3.67 Å", "Se2": "2 Se at 2.35 and 2.69 Å (106° apart) and 4 Cs at 3.65 to 3.78 Å"}, "lowest_mixture_of_other_formulas": [{"formula": "CsSe3", "space_group": "P-1", "share_of_atoms": 0.762, "formation_energy_eV_per_atom": -0.656, "structure_is_by_analogy": true}, {"formula": "Cs2Se3", "space_group": "Cmc2_1", "share_of_atoms": 0.238, "formation_energy_eV_per_atom": -1.013, "structure_is_from": "the Materials Project"}], "energy_above_that_mixture_meV_per_atom": 1}, "structure": {"cell": {"a": 11.621, "b": 8.693, "c": 5.202, "beta": 116.92}, "sites": [["Cs", "4i", 0.3179, 0, 0.6347], ["Se", "2a", 0, 0, 0], ["Se", "8j", 0.0761, 0.2194, 0.7446]], "relaxed_in": "r²SCAN+rVV10", "before_relaxation": {"source": "a calculated one from the Alexandria database", "space_group": "C2/m", "cell": {"a": 11.7, "b": 9.025, "c": 5.361, "beta": 114.91}, "sites": [["Cs", "4i", 0.3123, 0, 0.6308], ["Se", "2a", 0, 0, 0], ["Se", "8j", 0.0684, 0.2166, 0.7381]]}}, "notes_on_the_results": {"notes": ["The crystal lies 10 meV per atom above another structure of this formula, one from the Materials Project in space group P2_12_12_1. That structure has a formation energy of −0.750 eV per atom and 34.6 Å³ per atom, and is listed with 28 atoms in its primitive cell. On its own mesh of k-points, that structure's gap is 1.1 eV in r²SCAN+rVV10. The Materials Project or the COD lists a sample in that space group.", "No moments survive from a start with parallel spins.", "The band gap is indirect, from Γ to the zone-boundary point k = (1, 0, −0.5). The least direct gap lies at the zone-boundary point k = (1, 0, −0.5). Here k is in the reciprocal axes of the conventional cell."], "on_the_method": {"known_error": "On compounds with a large volume per atom in our tests, it missed measured formation enthalpies by 0.06 eV per atom and volumes by 1.7% on average. Its competing phases and elements may have used any of our builds. Put on one zero, their energies agreed within 0.13 meV per atom in nine of ten, but about one magnetic run in fifty ended in another state."}}, "run_times": {"relaxation_and_ground_state": ["The learned potential PET-MAD, first guess at the structure, which DFT may not use (7 atoms): 15 s on 4 vCPUs (AMD EPYC).", "r²SCAN+rVV10 single point, 2 runs (7 atoms): 10 s (36 k-points, spin-polarised) and 14 s (175 k-points) on 4 vCPUs (Intel Xeon).", "r²SCAN+rVV10 relaxation (7 atoms, 36 k-points, 8 steps): 24 s on 4 vCPUs (Intel Xeon).", "r²SCAN+rVV10 single point with band energies, 2 runs (7 atoms, 45 k-points): 7 s (bands at 10 k-points) and 21 s (bands at 79 k-points) on 4 vCPUs (Intel Xeon).", "Together these used 6.1 vCPU-minutes."]}}